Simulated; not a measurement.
{"formula": "Cs2VF4", "space_group": "I4/mmm", "property": "effective masses", "method": {"name": "r²SCAN+U without spin–orbit coupling or phonons, as the bare bands' conductivity masses, averaged over each edge's carriers at 300 K", "program": "The DFT code and BoltzTraP2 26.3.1"}, "notes": ["A carrier's mass is the harmonic mean over directions.", "The distance to the next band is the least at one k-point, among the states within 0.1 eV of the edge.", "The masses are averaged over magnetic domains.", "The moments are held in their order, which a real crystal may have lost at 300 K. Another order, even of nearly the same energy, can halve or double a heavy mass.", "Values are capped at 50 mₑ. A heavier mass is only rough, and the interpolation's noise can make it far too light.", "These masses can depend strongly on the U, and with the same U two codes differed by a quarter in one of our tests. Real carriers in such a crystal may hop as small polarons, which are left out.", "The remaining notes are on the crystal's structure and ground state.", "In our tests on five chlorides and bromides, the gap in r²SCAN with a U was up to 1.5 eV too narrow. We have tested no fluoride, whose gap may be several eV too narrow.", "r²SCAN+U can choose the wrong magnetic order, or give one to a crystal that really has none."], "caution": "Some of these results are doubtful; see the notes after them.", "structure": {"cell": {"a": 4.27, "c": 14.757}, "sites": [["Cs", "4e", 0, 0, 0.3514], ["V", "2a", 0, 0, 0], ["F", "4c", 0, 0.5, 0], ["F", "4e", 0, 0, 0.1411]], "relaxed_in": "r²SCAN+U (U = 1 eV on V)", "starting_structure": "a calculated one from the Alexandria database"}, "values": {"electron_mass_mₑ": 0.47, "electron_density_of_states_mass_mₑ": 0.46, "effective_density_of_conduction_states_at_300_K_per_cm3": 7.9e+18, "distance_to_the_next_conduction_band_of_its_spin_eV": 0.36, "hole_mass_mₑ": "over 50", "hole_masses_by_direction_mₑ": {"in the ab plane": "over 50", "along c": "over 50"}, "hole_density_of_states_mass_mₑ": "over 50", "distance_to_the_next_valence_band_of_its_spin_eV": 0.0}, "ground_state": {"method": "r²SCAN+U", "program": "dft", "energy_above_hull_meV_per_atom": 0, "magnetic_order": "antiferromagnetic"}, "notes_on_the_results": {"notes": ["Holes: 380 mₑ in the ab plane and 200 along c, with a harmonic mean of 290. Their density-of-states mass, with all bands and valleys, is 54 mₑ. Two bands of one spin meet at the edge, to within 5 meV.", "The magnetic cell is twice as large as the crystal's primitive cell. That folds the bands, so the next band can be the same one, brought from another wavevector."], "on_the_method": {"known_error": "We have no test on magnets or on bands as narrow as its holes', whose masses depend strongly on the functional and the U, and whose real carriers often hop as small polarons."}}, "run_times": {"this_property": ["r²SCAN+U single point with band energies, 7 runs (14 atoms, 144 k-points, spin-polarised): from 7 s (bands at 4 k-points) to 27 s (bands at 320 k-points) on 16 vCPUs (AMD EPYC), summing to 1.8 min.", "BoltzTraP2, band interpolation and Boltzmann transport (14 atoms, 10 bands, 217 irreducible k-points): 13 s on 4 vCPUs (AMD EPYC).", "Together these used 30 vCPU-minutes."]}}